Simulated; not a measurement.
{"formula": "BaAl2Te4", "space_group": "P4/nbm", "property": "point defect", "of": {"defect": "N on Te's site"}, "method": {"name": "HSE06 supercell at one k-point, with the atoms held where r²SCAN+rVV10 left them after a search in PBEsol, and corrected for its size", "program": "VASP 6.6.1, with our DFT code for the band gap and the permittivities, and pydefect 0.10.1 for the correction", "known_error": "Only two deep acceptors' levels were checked, which were 0.06 and 0.13 eV deeper than measured; it binds localised holes less deeply than our study in r²SCAN, by up to 2 eV in the widest gaps."}, "notes": ["Charges from +1 to −1 were calculated, in a supercell of 56 atoms whose images lie 13.4 Å apart. There, at one mean-value k-point, away from Γ, VASP relaxed nine defect structures with PBEsol, and then, with r²SCAN+rVV10, the best at each charge that the defect held. A relaxation stops, often at its first step in the second functional, once it is predicted to gain under 4 meV more in the first or 8 meV in the second, and that gain is counted. One that runs out of steps may have up to 50 meV left. The size correction (after Kumagai and Oba) uses a static permittivity of 8.7 to 10.6 by axis.", "Only the nearest neighbours are listed, so longer bonds may be left out.", "The remaining notes are on the crystal's structure and ground state.", "The gap in r²SCAN+rVV10 is typically 20 to 30% too narrow, by our tests.", "With spin–orbit coupling a gap in r²SCAN+rVV10 is usually too narrow, so it needn't be nearer the real one than the gap without."], "structure": {"origin_choice": 2, "cell": {"a": 8.551, "c": 6.709}, "sites": [["Ba", "2a", 0.25, 0.25, 0], ["Al", "2c", 0.75, 0.25, 0], ["Al", "2d", 0.75, 0.25, 0.5], ["Te", "8m", 0.0821, 0.9179, 0.2513]], "relaxed_in": "r²SCAN+rVV10", "starting_structure": "a measured one from the Crystallography Open Database"}, "values": {"host_band_gap_eV": 2.25, "stable_charges": [0, -1], "further_charges_may_be_stable": true, "transition_levels": [{"charges": "0/-1", "above_valence_band_eV": 0.38, "below_conduction_band_eV": 1.87}]}, "ground_state": {"method": "r²SCAN+rVV10", "program": "our DFT code", "energy_above_hull_meV_per_atom": 0, "magnetic_order": "none"}, "notes_on_the_results": {"notes": ["VASP then ran HSE06 on two of the defect's structures and on the perfect cell, with the atoms held. Those are the states that were stable in r²SCAN or might become so, and the hybrid hasn't tested any other charge. The valence-band top is the perfect cell's highest level, moved by r²SCAN's step from its k-point to the true top, and the gap of 2.3 eV is HSE06's by our DFT code. These values leave out spin–orbit coupling, which narrows the ground state's gap by 0.24 eV.", "As the Fermi level rises through the gap, the defect's charge goes from 0 to −1. (0/−1) lies 0.38 eV above the valence-band top and 1.87 eV below the conduction-band bottom. No positive state was found to be stable in the gap (but no starting structure put a second hole into the first one's distortion).", "Counting from the valence-band top, the study from r²SCAN+rVV10's energies, in the same gap, has (0/−1) at 0.60 eV. That study's energy at a charge of 0 isn't plain r²SCAN's, whose self-interaction tends to spread a carrier. The trapped hole's energy is taken from its orbital, as calculated in the same structure without that carrier.", "At a charge of −1, it has 2 Al at 1.84 Å and 2 Ba at 2.80 to 2.83 Å, where Te had 2 Al at 2.63 Å and 2 Ba at 3.60 Å, and lies 0.7 Å off the site, and 2 Ba atoms have moved 0.9 to 1.0 Å towards the defect's site. At a charge of 0, with one unpaired electron and 93% of the atoms' spin on one N and one Te, it has 2 Al at 1.80 Å and 1 Ba at 3.45 Å, where Te had 2 Al at 2.63 Å and 2 Ba at 3.60 Å (of which 1 Ba is now 3.91 Å away), and lies 0.9 Å off the site.", "With self-interaction taken out, the study in r²SCAN traps a hole 0.60 eV from the valence-band top, at a charge of 0. Methods can differ by half an eV or more on such a carrier, even on one structure."]}, "run_times": {"this_property": ["Our DFT code, r²SCAN single point, 2 runs (14 atoms): 11 s (24 k-points) and 13 s (72 k-points) on 4 vCPUs (AMD EPYC).", "Our DFT code, r²SCAN single point with band energies (14 atoms, 24 k-points, bands at 34 k-points): 9 s on 16 vCPUs (AMD EPYC).", "Our DFT code, r²SCAN single point with band energies, 2 runs (14 atoms): 11 s (54 k-points, bands at 4 k-points) and 12 s (24 k-points, bands at 11 k-points) on 4 vCPUs (AMD EPYC).", "Our DFT code, HSE06 single point with band energies (14 atoms, 36 k-points, bands at 1 k-point): 1.8 min on 16 vCPUs (Intel Xeon).", "Our DFT code, r²SCAN DFPT Γ-point phonons, permittivity and Born charges with their ground state (14 atoms, 36 k-points, further k-points of its own for the field's response): 14 min on 4 vCPUs (AMD EPYC 7R32).", "pydefect, finite-size charge corrections, 17 runs: 2 to 3 s each on 4 vCPUs, summing to 37 s.", "Its runs, timed or not, include those on the perfect crystal, and the semilocal search for the defect's structures."]}}